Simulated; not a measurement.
{"formula": "SrCo3(PO4)3", "space_group": "Imma", "property": "magnetic ground state among collinear orders", "method": {"name": "r²SCAN+U (U = 2.3 eV on Co)", "program": "dft", "known_error": "On oxides and halides with a U in our tests, it told rightly whether a magnet has a net moment or is an antiferromagnet in 158 of 184, missed measured ordered moments by 0.3 μB on average, and gave an order to 10 of 11 that really have none. Its competing phases and elements may have used any of our builds. Put on one zero, their energies agreed within 0.13 meV per atom in nine of ten, but about one magnetic run in fifty ended in another state."}, "notes": ["The moments are spins alone, and a site's is that within a sphere whose radius is about 0.4 of its atom's shortest bond.", "A label such as Co1 counts that element's sites, in the structure's order.", "In our tests on oxides, the gap in r²SCAN with a U missed measured ones by 0.5 eV on average, and was about as often too wide as too narrow."], "caution": "Some of these results are doubtful; see the notes after them.", "values": {"magnetic_order": "antiferromagnetic", "kind_of_order_is_decided_in_this_method": false, "net_moment_μB_per_formula_unit": 0.0, "site_moments_μB": {"Co1": [3.04, -3.04], "Co2": [2.61, -2.61], "O1": [0.05, -0.05], "O3": [0.07, -0.07]}, "list_of_orders": [{"order": "the ground state's order (spins opposed in all of the Co2–Co2 pairs at 3.11 Å, all of the Co1–Co2 pairs at 3.54 Å and none of the Co2–Co2 pairs at 4.82 Å)", "energy_meV_per_magnetic_atom": -33}, {"order": "spins opposed in none of the Co2–Co2 pairs at 3.11 Å, all of the Co1–Co2 pairs at 3.54 Å and none of the Co2–Co2 pairs at 4.82 Å", "energy_meV_per_magnetic_atom": -31}, {"order": "spins opposed in all of the Co2–Co2 pairs at 3.11 Å, 3/4 of the Co1–Co2 pairs at 3.54 Å and half of the Co2–Co2 pairs at 4.82 Å", "energy_meV_per_magnetic_atom": -28}, {"order": "parallel spins", "energy_meV_per_magnetic_atom": 0}]}, "structure": {"cell": {"a": 10.361, "b": 13.278, "c": 6.549}, "sites": [["Sr", "4e", 0, 0.25, 0.4054], ["Co", "4a", 0, 0, 0], ["Co", "8g", 0.25, 0.6328, 0.25], ["P", "4e", 0, 0.25, 0.914], ["P", "8g", 0.25, 0.072, 0.25], ["O", "8h", 0, 0.1564, 0.0501], ["O", "8i", 0.1177, 0.25, 0.7676], ["O", "16j", 0.1385, 0.0052, 0.798], ["O", "16j", 0.209, 0.1354, 0.4322]], "relaxed_in": "r²SCAN+U (U = 2.3 eV on Co)", "starting_structure": "a guess, made by putting other elements into another crystal's structure, and relaxing or resizing it with learned potentials"}, "ground_state": {"method": "r²SCAN+U", "program": "dft", "energy_above_hull_meV_per_atom": 0}, "notes_on_the_results": {"notes": ["By their coarse meshes of k-points, the list's energies can be several meV off.", "Spins are opposed in all of the Co2–Co2 pairs at 3.11 Å and in all of the Co1–Co2 pairs at 3.54 Å. The spins form alternating (010) layers, 1.8 to 3.1 Å apart.", "This is the lowest state found from 19 collinear starts. The list's distances and energies, per Co, are from rougher runs with fewer k-points, on the structure relaxed from parallel spins. With the two compared states relaxed and with the full k-points, this state lies 34 meV per Co below parallel spins. The list leaves out further states, from −25 up.", "The electrons with a U may settle in several states, and this is the lowest that a search found in this cell."]}}